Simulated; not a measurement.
{"formula": "B4C", "space_group": "Cm", "property": "refractive index and optical absorption", "method": {"name": "r²SCAN by independent particles, moved to HSE06's gap, without excitons, local fields, phonons or spin–orbit coupling", "program": "dft", "known_error": "In our tests on 54 crystals with direct gaps over 1.2 eV, it missed the refractive index measured below the gap by 3% on average, while Abbe numbers were about a quarter too high, and absorption near the edge was often only half the measured."}, "notes": ["The onsets share the error of HSE06's gap. In our tests on 150 semiconductors to which it gave 1 to 4 eV, HSE06 missed the measured gap by 0.3 eV on average, and was up to about 1 eV too narrow in ionic ones.", "Coordinates of k are in the reciprocal axes of the conventional cell.", "The remaining notes are on the crystal's structure and ground state.", "The gap in r²SCAN is typically 20 to 30% too narrow, by our tests."], "structure": {"cell": {"a": 8.753, "b": 5.594, "c": 5.045, "beta": 118.8}, "sites": [["B", "2a", 0, 0, 0], ["B", "2a", 0.1852, 0, 0.6568], ["B", "2a", 0.3834, 0, 0.6312], ["B", "2a", 0.6939, 0, 0.8083], ["B", "4b", 0.0249, 0.1625, 0.324], ["B", "4b", 0.1327, 0.2568, 0.1185], ["B", "4b", 0.2509, 0.2543, 0.5141], ["B", "4b", 0.3566, 0.161, 0.304], ["C", "2a", 0.1965, 0, 0.9944], ["C", "2a", 0.5729, 0, 0.9232], ["C", "2a", 0.8177, 0, 0.701]], "relaxed_in": "r²SCAN", "starting_structure": "a calculated one from the Alexandria database"}, "values": {"refractive_index_at_long_wavelengths": 2.58, "electronic_permittivity": 6.64, "refractive_index_at_589_nm": 2.66, "refractive_index_at_589_nm_by_polarisation": {"at 49° from c": 2.63, "along b": 2.66, "at 20° from a": 2.69}, "birefringence_at_long_wavelengths": 0.051, "birefringence_at_589_nm": 0.056, "abbe_number": 27, "onset_of_direct_absorption_at_1_per_μm_eV": 4.49, "onset_above_band_gap_eV": 0.69, "onset_of_direct_absorption_at_10_per_μm_eV": 4.88, "direct_absorption_at_589_nm_per_μm": 0, "efficiency_of_an_ideal_solar_cell_0.5_μm_thick_by_direct_absorption_percent": 0.0}, "measured": ["Measured on B4C (trigonal, R-3m): refractive index 3.231 (at 589 nm).", "Measured on B4C (R-3m): refractive index 3.19 (at 18500 nm)."], "ground_state": {"method": "r²SCAN", "program": "dft", "energy_above_hull_meV_per_atom": 0, "magnetic_order": "none"}, "notes_on_the_results": {"notes": ["Every transition is moved up by 0.67 eV, which makes the least direct gap 4.15 eV, as in HSE06. The band gap in HSE06 is 3.80 eV, and without phonons nothing is absorbed between the two.", "The transition across r²SCAN's least direct gap, at the zone-boundary point k = (0, 0, 0.5), is weak: its Kane energy 2|p|²/m is 0.02 eV, as a mean over polarisations. The first transition at that point whose mean Kane energy is 1 eV or more lies 1.23 eV higher.", "Direct absorption that is under 1 per μm, but can still matter in a thick piece, begins at the least direct gap of 4.15 eV.", "Some polarisation reaches 1 per μm at 4.44 eV, and at 4.58 eV all of them do, a spread of 0.14 eV.", "Up to 11 eV, the mean ε₂, smoothed, has a peak of 11 at 7.2 eV."]}, "run_times": {"this_property": ["HSE06 single point with band energies (15 atoms, 60 k-points, bands at 4 k-points): 17 s on 16 vCPUs (AMD EPYC).", "r²SCAN single point with independent-particle optics, 2 runs (15 atoms, 150 k-points): 18 s (1 k-point for the optics, 21 empty bands) and 4.6 min (32 empty bands) on 4 vCPUs (Intel Xeon).", "Together these used 24 vCPU-minutes."]}}